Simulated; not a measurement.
{"formula": "La2ZnTiO6", "space_group": "P2_1/c", "property": "point defect", "of": {"defect": "Zn vacancy"}, "method": {"name": "DD-RSH-CAM supercell at one k-point, with the atoms held where r²SCAN left them after a search in PBEsol, and corrected for its size", "program": "VASP 6.6.1, with our DFT code for the band gap and the permittivities, and pydefect 0.10.1 for the correction", "known_error": "This sort of defect wasn't checked systematically, but donors' levels deeper than 0.1 eV were 0.4 eV from measured ones on average, and anion vacancies' 0.2 eV."}, "notes": ["Charges from +4 to −2 were calculated, in a supercell of 80 atoms whose images lie 11.1 Å apart. There, at one mean-value k-point, away from Γ, VASP relaxed 42 defect structures with PBEsol, and then, with r²SCAN, the best at each charge that the defect held. A relaxation stops, often at its first step in the second functional, once it is predicted to gain under 4 meV more in the first or 8 meV in the second, and that gain is counted. One that runs out of steps may have up to 50 meV left. The size correction (after Kumagai and Oba) uses a static permittivity of 37 to 40 by axis.", "VASP then ran DD-RSH-CAM on six of the defect's structures and on the perfect cell, with the atoms held. Those are the states that were stable in r²SCAN or might become so, and the hybrid hasn't tested any other charge. The valence-band top is the perfect cell's highest level, moved by r²SCAN's step from its k-point to the true top, and the gap of 5.9 eV is DD-RSH-CAM's by our DFT code. DD-RSH-CAM's share of exact exchange falls from 100% at short range to 20% at long range, which is the inverse of the crystal's electronic permittivity, and is half way between at 0.3 Å. Where a band edge is made of d levels whose shell isn't full, DD-RSH-CAM's gap can be far too wide: by 1 to 3 eV in the monoxides from MnO to NiO (Liu et al., 2020, J. Phys.: Condens. Matter 32, 015502). In our tests it is 0.7 eV too wide in TiO₂, whose shell is empty, and in LiCoO₂, whose cobalt has no moment, it is 6.5 eV where HSE06 gives 4.2.", "At a charge of 0 or above, the vacancy's holes can bond the anions around it in many ways. So further starting structures brought those anions together, or moved one towards the empty site. The most promising new structures, if any, were also relaxed in r²SCAN, and count where it finds them clearly lower. A still lower one isn't ruled out.", "The remaining notes are on the crystal's structure and ground state.", "In a wide-gap oxide of Ti, V, Nb, Ta, Mo or W, the gap in r²SCAN is typically 0 to 15% below the measured edge of absorption, by our tests."], "caution": "Some of these results are doubtful; see the notes after them.", "values": {"host_band_gap_eV": 5.9, "stable_charges": null, "transition_levels": [{"charges": "+4/+2", "above_valence_band_eV": null, "below_conduction_band_eV": null}, {"charges": "+2/-2", "above_valence_band_eV": 1.5, "below_conduction_band_eV": 4.4}]}, "structure": {"cell": {"a": 5.568, "b": 5.629, "c": 9.651, "beta": 125.17}, "sites": [["La", "4e", 0.2572, 0.0387, 0.7492], ["Zn", "2a", 0, 0, 0], ["Ti", "2d", 0.5, 0, 0.5], ["O", "4e", 0.1773, 0.0205, 0.2588], ["O", "4e", 0.2628, 0.7023, 0.0421], ["O", "4e", 0.3433, 0.2192, 0.0446]], "relaxed_in": "r²SCAN", "starting_structure": "a measured one from the Crystallography Open Database"}, "ground_state": {"method": "r²SCAN", "program": "our DFT code", "energy_above_hull_meV_per_atom": 0, "magnetic_order": "none"}, "notes_on_the_results": {"notes": ["As the Fermi level rises through the gap, the defect's charge seems to go from +4 to +2, then −2. (+4/+2) isn't settled: at a charge of +3, its electron might trap itself in so polar a crystal, and no distortion that would trap it was calculated. Whatever that state's energy, the charges +4 and +2 cross 0.75 eV above the valence-band top and 5.15 eV below the conduction-band bottom. The charge of +2 may not be stable at all, since the state at a charge of +3 may lie lower. (+2/−2) lies 1.50 eV above the valence-band top and 4.40 eV below the conduction-band bottom. It takes more than one electron at once (negative U), and there the charge +1 lies 0.19 eV higher, 0 lies 0.41 eV higher and −1 lies 0.28 eV higher.", "Counting from the valence-band top, the study from r²SCAN's energies, in HSE06's gap of 4.7 eV, has (+4/+2) unsettled at 0.18 eV; (+2/−2) at 0.76 eV. That puts (+2/−2) 3.93 eV below HSE06's conduction-band bottom.", "At a charge of −2, its 6 nearest O (at first 2.10 Å away) move about 0.1 Å outwards. At a charge of +2, one O atom nearby moves 1.8 Å towards the site, and then has 2 O at 1.47 Å. At a charge of +4, one O atom nearby moves 2.4 Å, into the empty site, and then has 3 O at 1.43 to 1.52 Å.", "At a charge of +4, DD-RSH-CAM leaves a force of 2.5 eV/Å, net of any in the perfect cell, on an atom, so that state might gain up to some tenths of an eV by relaxing.", "At a charge of +4 it has in effect become O on Zn's site beside a vacancy of O. No barrier to that change was calculated, so a plain vacancy may persist, with other levels. Only the nearest neighbours are listed, so longer bonds may be left out."]}, "run_times": {"this_property": ["Our DFT code, r²SCAN DFPT permittivity and Born charges with their ground state (20 atoms, 36 k-points, further k-points of its own for the field's response): 18 s on 16 vCPUs (AMD EPYC).", "Our DFT code, RPA@r²SCAN dielectric matrix at one q-point with its ground state (20 atoms, 2 k-points, 1,031 empty bands, 150 eV screening cutoff): 22 s on 16 vCPUs (AMD EPYC).", "Our DFT code, DD-RSH-CAM single point (20 atoms, 24 k-points): 74 s on 16 vCPUs (AMD EPYC).", "Our DFT code, DD-RSH-CAM's screened stand-in single point with band energies (20 atoms, 24 k-points, bands at 5 k-points): 2.2 min on 16 vCPUs (AMD EPYC).", "Our DFT code, r²SCAN single point (20 atoms, 36 k-points): 17 s on 4 vCPUs (AMD EPYC).", "Our DFT code, HSE06 single point with band energies (20 atoms, 24 k-points, bands at 5 k-points): 2.1 min on 16 vCPUs (AMD EPYC).", "Our DFT code, r²SCAN single point with band energies (20 atoms, 72 k-points, bands at 4 k-points): 25 s on 4 vCPUs (AMD EPYC).", "Our DFT code, r²SCAN DFPT Γ-point phonons, permittivity and Born charges with their ground state (20 atoms, 36 k-points, further k-points of its own for the field's response): 48 s on 16 vCPUs (AMD EPYC).", "pydefect, finite-size charge corrections, 47 runs: 2 to 4 s each on 4 vCPUs, summing to 1.8 min.", "Its runs, timed or not, include those on the perfect crystal, and the semilocal search for the defect's structures."]}}